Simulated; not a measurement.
{"formula": "K2NaPaO4", "space_group": "P2/m", "property": "effective masses", "method": {"name": "r²SCAN without spin–orbit coupling or phonons, as the bare bands' conductivity masses, averaged over each edge's carriers at 300 K", "program": "The DFT code and BoltzTraP2 26.3.1"}, "notes": ["A carrier's mass is the harmonic mean over directions.", "The distance to the next band is the least at one k-point, among the states within 0.1 eV of the edge.", "Values are capped at 50 mₑ. A heavier mass is only rough, and the interpolation's noise can make it far too light.", "In reality an actinide's 5f bands are much changed by spin–orbit coupling and by correlation, which are left out, so the figures for any edge that is made of them are only a rough guide.", "Coordinates of k are in the reciprocal axes of the conventional cell.", "The remaining notes are on the crystal's structure and ground state.", "Few compounds of Pa have been made, so a missing competing phase is likelier than usual.", "Where empty 5f levels set the gap, that in r²SCAN can be far narrower than a hybrid functional's, and we haven't tested it against measurement.", "With spin–orbit coupling a gap in r²SCAN is usually too narrow, so it needn't be nearer the real one than the gap without."], "caution": "Some of these results are doubtful; see the notes after them.", "values": {"electron_mass_mₑ": 6.5, "electron_masses_by_direction_mₑ": {"along b": 3.0, "at 9° from c": 8.9, "at 9° from the normal to the bc plane": "over 50"}, "electron_density_of_states_mass_mₑ": 7.2, "effective_density_of_conduction_states_at_300_K_per_cm3": 4.8e+20, "conduction_bottom_at": "zone-boundary point k = (0, 0, 0.5)", "distance_to_the_next_conduction_band_eV": 0.37, "hole_mass_mₑ": 5.5, "hole_masses_by_direction_mₑ": {"at 10° from a": 3.4, "along b": 5.4, "at 10° from the normal to the ab plane": 15}, "hole_density_of_states_mass_mₑ": 8.1, "effective_density_of_valence_states_at_300_K_per_cm3": 5.8e+20, "valence_top_at": "near k = (0.42, 0, 0.15)", "distance_to_the_next_valence_band_eV": 0.52}, "structure": {"cell": {"a": 5.929, "b": 3.595, "c": 6.455, "beta": 107.58}, "sites": [["K", "1a", 0, 0, 0], ["K", "1e", 0.5, 0.5, 0], ["Na", "1f", 0, 0.5, 0.5], ["Pa", "1g", 0.5, 0, 0.5], ["O", "2m", 0.282, 0, 0.693], ["O", "2n", 0.294, 0.5, 0.311]], "relaxed_in": "r²SCAN", "starting_structure": "a calculated one from the Alexandria database"}, "ground_state": {"method": "r²SCAN", "program": "dft", "energy_above_hull_meV_per_atom": 13, "magnetic_order": "none"}, "notes_on_the_results": {"notes": ["Electrons, whose edge lies at the zone-boundary point k = (0, 0, 0.5): 3.02 mₑ along b, 8.95 at 9° from c and 59 at 9° from the normal to the bc plane, with a harmonic mean of 6.52. Their density-of-states mass, with all bands and valleys, is 7.18 mₑ. At the edge's own wavevector, the next band lies 0.45 eV higher. Among the states within 0.1 eV of the edge, that vertical distance falls to about 0.37 eV."], "on_the_method": {"known_error": "We have no test on bands as narrow as its electrons' and holes', whose masses depend strongly on the functional, and whose real carriers often hop as small polarons."}}, "run_times": {"this_property": ["r²SCAN single point with band energies, 3 runs (8 atoms, 80 k-points): from 4 s (bands at 27 k-points) to 16 s (bands at 113 k-points) on 4 vCPUs, summing to 33 s.", "r²SCAN single point with band energies, 3 runs (8 atoms, 80 k-points): from 4 s to 5 s (both of those: bands at 320 k-points) on 16 vCPUs (AMD EPYC), summing to 14 s.", "BoltzTraP2, band interpolation and Boltzmann transport (8 atoms, 4 bands, 397 irreducible k-points): 10 s on 4 vCPUs (AMD EPYC).", "Together these used 6.6 vCPU-minutes."]}}